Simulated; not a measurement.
{"formula": "Na2UNpN4", "space_group": "P2/m", "property": "Bader charges", "method": {"name": "r²SCAN, with Bader's analysis of the density", "program": "our DFT code", "known_error": "In our tests on over 100 crystals, our DFT code's and VASP's mean charges of an element differed by 0.01 e in the median, and by about 0.3 e at most, in perchlorates, where our DFT code's match a calculation with all the electrons."}, "notes": ["A Bader charge is not an oxidation state: in a salt it's usually smaller, and in an alloy it also counts how the atoms share the space.", "Our own script averages the atoms' charges, and gives any maximum of the density on a bond between two like atoms of a non-metal or metalloid to those atoms.", "The values leave out spin–orbit coupling.", "The remaining notes are on the crystal's structure and ground state.", "A partly filled 5f shell has several states in r²SCAN, and a calculation can end in one that is up to 0.1 eV per atom above the lowest, with another gap and another ranking of the magnetic orders. In our tests against measurement, r²SCAN bound U₂N₃ too strongly, by 0.12 to 0.15 eV per atom, though it had UN's formation energy right.", "The ground state's moments on uranium and neptunium are the spins alone, without the orbital moments that spin–orbit coupling brings. The real moments on uranium and neptunium, and their order, may be quite different, or they may vanish.", "r²SCAN puts the filled 5f levels of uranium and neptunium too high and the empty ones too low, so the real gap may be much wider than r²SCAN's.", "With spin–orbit coupling a gap in r²SCAN is usually too narrow, so it needn't be nearer the real one than the gap without.", "r²SCAN can choose the wrong magnetic order, or give one to a crystal that really has none."], "values": {"mean_charges_e": {"Na": 0.84, "U": 2.4, "Np": 2.16, "N": -1.56}, "mean_basin_volumes_Å3": {"Na": 9.1, "U": 16.4, "Np": 17.4, "N": 16.9}}, "structure": {"cell": {"a": 5.975, "b": 3.487, "c": 6.119, "beta": 110.55}, "sites": [["Na", "1a", 0, 0, 0], ["Na", "1f", 0, 0.5, 0.5], ["U", "1e", 0.5, 0.5, 0], ["Np", "1g", 0.5, 0, 0.5], ["N", "2m", 0.3136, 0, 0.7825], ["N", "2n", 0.3204, 0.5, 0.264]], "relaxed_in": "r²SCAN", "starting_structure": "a calculated one from the Alexandria database"}, "ground_state": {"method": "r²SCAN", "program": "our DFT code", "energy_above_hull_meV_per_atom": 1, "magnetic_order": "antiferromagnetic"}, "run_times": {"this_property": ["Our DFT code, r²SCAN single point with Bader charges (16 atoms, 168 k-points, spin-polarised): 70 s on 16 vCPUs (AMD EPYC)."]}}